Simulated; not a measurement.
{"formula": "HeSiO2", "space_group": "R-3c", "property": "refractive index and optical absorption", "method": {"name": "r²SCAN by independent particles, moved to HSE06's gap, without excitons, local fields, phonons or spin–orbit coupling", "program": "dft", "known_error": "In our tests on 54 crystals with direct gaps over 1.2 eV, it missed the refractive index measured below the gap by 3% on average, while Abbe numbers were about a quarter too high, and absorption near the edge was often only half the measured."}, "notes": ["The onsets share the error of HSE06's gap. In our tests on 19 crystals other than halides to which it gave over 6 eV, HSE06 missed the measured gap, mostly an edge of absorption, by 0.65 eV on average, and was usually too narrow.", "The remaining notes are on the crystal's structure and ground state.", "The gap in r²SCAN is typically 20 to 30% too narrow, by our tests."], "structure": {"cell": {"a": 5.164, "c": 25.705}, "sites": [["He", "12c", 0, 0, 0.1825], ["Si", "12c", 0, 0, 0.0624], ["O", "6b", 0, 0, 0], ["O", "18e", 0.4479, 0, 0.25]], "relaxed_in": "r²SCAN", "starting_structure": "a calculated one from the Materials Project"}, "values": {"refractive_index_at_long_wavelengths": 1.43, "electronic_permittivity": 2.05, "refractive_index_at_589_nm": 1.44, "birefringence_at_long_wavelengths": 0.001, "birefringence_at_589_nm": 0.001, "abbe_number": 96, "onset_of_direct_absorption_at_1_per_μm_eV": 9.55, "onset_above_band_gap_eV": 0.74, "onset_of_direct_absorption_at_10_per_μm_eV": 10.35, "direct_absorption_at_589_nm_per_μm": 0, "efficiency_of_an_ideal_solar_cell_0.5_μm_thick_by_direct_absorption_percent": 0.0}, "ground_state": {"method": "r²SCAN", "program": "dft", "energy_above_hull_meV_per_atom": 19, "magnetic_order": "none"}, "notes_on_the_results": {"notes": ["Every transition is moved up by 1.14 eV, which makes the least direct gap 8.81 eV, as in HSE06. That is also its band gap.", "The transition across r²SCAN's least direct gap, at Γ, is forbidden or nearly so: its Kane energy 2|p|²/m is under 0.01 eV. The first transition at that point whose mean Kane energy is 1 eV or more lies 1.64 eV higher.", "Direct absorption that is under 1 per μm, but can still matter in a thick piece, begins at the least direct gap of 8.81 eV.", "Some polarisation reaches 1 per μm at 9.50 eV, and at 9.58 eV all of them do, a spread of 0.08 eV. By axis, it is first reached at 9.58 eV across c and 9.50 eV along c.", "Up to 16 eV, the mean ε₂, smoothed by 0.1 eV, has peaks of 2.8 at 12.0 eV and 1.8 at 14.9 eV."]}, "run_times": {"this_property": ["HSE06 single point (16 atoms, 32 k-points): 12 s on 16 vCPUs (Intel Xeon).", "r²SCAN single point with independent-particle optics (16 atoms, 108 k-points, 90 bands, k·p interpolation between the k-points): 31 s on 4 vCPUs (Intel Xeon).", "r²SCAN single point with independent-particle optics (16 atoms, 108 k-points, 1 k-point for the optics, 37 empty bands): 9 s on 4 vCPUs (Intel Xeon).", "Together these used 5.9 vCPU-minutes."]}}